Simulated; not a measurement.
{"formula": "CaY2ZrAs4", "space_group": "P2/m", "property": "optical response and colour of a metal", "method": {"name": "r²SCAN", "program": "dft", "known_error": "In our tests on 21 metals, its reflectance near 633 nm missed the measured one by 4 percentage points in the median, but by 19 to 28 in copper, TiN and AuAl₂, and in an earlier test by 38 in VN."}, "notes": ["The spectrum is that of independent particles, without local fields or spin–orbit coupling. The free electrons' damping isn't calculated, but taken as 0.1 eV. The transitions between bands are smeared by 0.1 eV, and their lifetimes, which would smooth peaks and dips, are left out.", "A reflectance is a flat surface's at normal incidence, and the colour is that of its mirror reflection in daylight. They and ε are means over polarisations. The film is free-standing and has that mean ε, and the sunlight is AM1.5G. The sphere is far smaller than the wavelength, and a value for a range is a mean over photon energy.", "The lowest plasmon is taken as the first energy at which ε₁ rises through zero with an ε₂ under 2, or under 5 if that zero is sharp. The strongest peak of energy loss can lie far higher. Over 8 eV ε₁ often grazes zero, so the plasmon can be many eV wide, and another zero could have counted. Its energy hasn't been tested against measurement."], "values": {"unscreened_plasma_energy_of_free_electrons_eV": 2.04, "least_unscreened_plasma_energy_over_polarisations_eV": 1.98, "polarisation_of_plasmon_and_onset": "none, as they are those of the mean ε", "lowest_plasmon_eV": 16.51, "interband_onset_eV": null, "reflectance_percent": {"450 nm": 35, "550 nm": 41, "633 nm": 40, "650 nm": 40}, "permittivity_at_633_nm": {"ε1": 8.7, "ε2": 12}, "interband_ε2": {"0.5 eV": 6.7, "0.75 eV": 2.4, "1 eV": 9.8, "1.25 eV": 15, "1.5 eV": 13, "2 eV": 12, "3 eV": 9.5, "5 eV": 8.0}, "colour_CIELAB": {"L*": 70, "a*": -2, "b*": 6, "C*": 6}, "sunlight_absorbed_by_an_opaque_piece_percent": 60, "daylight_through_a_10_nm_film_percent": 34, "width_of_hyperbolic_range_eV": 0.0, "absorption_of_a_small_sphere_in_water_um2_per_um3": {"400 to 700 nm": 14, "700 to 1350 nm": 4.8}, "mean_interband_ε2_from_800_to_2500_nm": 9.1}, "structure": {"cell": {"a": 6.997, "b": 4.057, "c": 7.073, "beta": 109.06}, "sites": [["Ca", "1a", 0, 0, 0], ["Y", "1e", 0.5, 0.5, 0], ["Y", "1g", 0.5, 0, 0.5], ["Zr", "1f", 0, 0.5, 0.5], ["As", "2m", 0.2395, 0, 0.7374], ["As", "2n", 0.2464, 0.5, 0.2612]], "relaxed_in": "r²SCAN", "starting_structure": "a calculated one from the Alexandria database"}, "ground_state": {"method": "r²SCAN", "program": "dft", "energy_above_hull_meV_per_atom": 47, "magnetic_order": "none"}, "notes_on_the_results": {"notes": ["The free electrons' plasma energy is 2.04 eV (2.1 along b, 2.1 along a and 2.0 perpendicular to the ab plane). The mean ε₁ first rises through zero at 0.60 eV, but with an ε₂ of 5.3 that is too damped to count as a plasmon. The lowest zero that is sharp, or has little loss, is the plasmon at 16.51 eV.", "Up to 8 eV, the mean ε₂ of the transitions between bands has a local peak of 14 at 1.3 eV. It is already over 1 at 0.3 eV, the lowest energy that is looked at, so no onset is given. A clear window, in which it stays under 1 just above the plasmon, is looked for only where the plasmon lies under 5 eV.", "At 633 nm, depending on the polarisation, the reflectance runs from 37 to 42%, a contrast of 5 points.", "Between 0.5 and 5 eV, a small sphere of it in water absorbs with its most prominent peak at 0.61 eV, where its cross-section for each volume is 7.6 μm² per μm³ and ε is −1.8 + 5.5i for the polarisation that absorbs most. By 5 eV that cross-section has risen further, to 52. The sphere's plasmon needs ε₁ near −3.5 and a small ε₂.", "From 5.70 eV to 6.69 eV, ε₁ is negative for one polarisation and positive for another, and that is the widest of several such stretches. But to count as hyperbolic it has to be larger in size than ε₂ in both, and no such range is 0.05 eV wide. Within that stretch it comes nearest at 6.48 eV, where ε is −1.1 + 7.4i at 35° from a and 0.67 + 6.7i at 16° from c."]}, "run_times": {"this_property": ["r²SCAN single point with independent-particle optics (8 atoms, 320 k-points, 160-point k-mesh for the optics, 128 bands, k·p interpolation between the k-points): 92 s on 4 vCPUs (AMD EPYC)."]}}